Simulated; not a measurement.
{"formula": "K2EuF5", "space_group": "Pnma", "property": "relaxed structure and formation energy", "method": {"name": "r²SCAN", "program": "dft", "known_error": "On oxides and halides in our tests, it missed measured formation enthalpies by 0.07 eV per atom and volumes by 1% on average. Its competing phases and elements may have used any of our builds. Put on one zero, their energies agreed within 0.13 meV per atom in nine of ten, but about one magnetic run in fifty ended in another state."}, "notes": ["A learned potential took the relaxation's first steps, and DFT finished it. No distortion of lower symmetry was looked for, except any that an order of spins or orbitals brings, so the crystal may be unstable against one.", "The hull is built from a list of measured and predicted phases of these elements, in the same method. Most of those were relaxed by a learned potential and then loosely by DFT, which in a few left the potential's cell as it was.", "A label such as F1 counts that element's sites, in the structure's order.", "The formation energy is relative to bcc K, distorted bcc Eu (antiferromagnetic in r²SCAN) and F₂ molecules.", "Our list of phases has no other structure of this formula, so none was compared.", "The relaxed crystal is itself among the listed phases, one from the Materials Project.", "r²SCAN puts Eu's filled 4f levels too high, which narrows the gap of a compound of divalent Eu or closes it, and its volume can be 5% too small. It also binds trivalent Eu too weakly, by about 0.6 eV for each Eu atom beyond its usual error, in our test against measurement.", "Beside the open 4f shell of trivalent Ce, Eu or Yb, the gap in r²SCAN usually opens at the 4f levels, and was 4 to 8 times too narrow in our tests on five oxides.", "r²SCAN can choose the wrong magnetic order, or give one to a crystal that really has none."], "caution": "Some of these results are doubtful; see the notes after them.", "values": {"formation_energy_eV_per_atom": -3.519, "energy_above_hull_meV_per_atom": 0, "cohesive_energy_eV_per_atom": 4.55, "band_gap_eV": 1.01, "gap_is_direct": true, "least_direct_gap_eV": 1.01, "density_g_per_cm3": 4.11, "volume_Å3_per_atom": 16.4, "magnetic_order": "antiferromagnetic", "kind_of_order_is_decided_in_this_method": false, "net_moment_μB_per_formula_unit": 0.0, "dimensions_of_bonding": 3, "is_polar": false, "nearest_neighbours_Å": {"Eu–F": 2.23, "K–F": 2.66}, "neighbours": {"K": "9 F (8 at 2.66 to 2.85 and 1 at 3.45 Å)", "Eu": "7 F at 2.23 to 2.33 Å", "F1": "1 Eu at 2.25 Å and 4 K (2 at 2.66 and 2 at 2.74 Å)", "F2": "1 Eu at 2.23 Å and 4 K (2 at 2.77 and 2 at 2.85 Å)", "F3": "1 Eu at 2.25 Å and 4 K (2 at 2.66 and 2 at 2.74 Å)", "F4": "2 Eu at 2.31 and 2.33 Å (110° apart) and 3 K (1 at 2.71, 1 at 2.78 and 1 at 3.45 Å)"}, "shortest_distances_of_other_pairs_Å": {"K–K": 3.66, "K–Eu": 3.75, "Eu–Eu": 3.8}, "lowest_mixture_of_other_formulas": [{"formula": "KEuF4", "space_group": "Pnma", "share_of_atoms": 0.75, "formation_energy_eV_per_atom": -3.7, "structure_is_from": "the Materials Project"}, {"formula": "KF", "space_group": "Fm-3m", "share_of_atoms": 0.25, "formation_energy_eV_per_atom": -2.929, "structure_is_from": "the Materials Project"}], "energy_above_that_mixture_meV_per_atom": -12}, "structure": {"cell": {"a": 10.778, "b": 7.416, "c": 6.568}, "sites": [["K", "8d", 0.1708, 0.0033, 0.0325], ["Eu", "4c", 0.0021, 0.25, 0.5622], ["F", "4c", 0.0103, 0.25, 0.9039], ["F", "4c", 0.1707, 0.25, 0.3644], ["F", "4c", 0.3031, 0.25, 0.8338], ["F", "8d", 0.0819, 0.5318, 0.6479]], "relaxed_in": "r²SCAN", "before_relaxation": {"source": "a calculated one from the Materials Project", "space_group": "Pnma", "cell": {"a": 10.751, "b": 7.431, "c": 6.542}, "sites": [["K", "8d", 0.1703, 0.0039, 0.0346], ["Eu", "4c", 0.0019, 0.25, 0.5605], ["F", "4c", 0.0099, 0.25, 0.9044], ["F", "4c", 0.1715, 0.25, 0.3632], ["F", "4c", 0.3025, 0.25, 0.8339], ["F", "8d", 0.0822, 0.531, 0.6492]]}}, "notes_on_the_results": {"notes": ["The lowest orders that were compared lie within 1 meV per magnetic atom of each other, so in this method the crystal would order only below about 10 K, if at all, unless other pairs of spins couple more strongly.", "Through its 7 F, Eu shares edges with 2 Eu. That count leaves out K.", "Its Eu has a moment of about 6 μB, which marks it as trivalent, or nearly so. The real trivalent ion has no moment in its ground state, since its orbital moment, which is left out here, cancels its spin. r²SCAN also puts its one empty majority-spin 4f level at or just above the Fermi level, which closes any real gap or makes it far too narrow.", "The magnetic order is undecided, since the lowest states are too close to rank with confidence.", "The band gap is direct, at the zone-boundary point k = (0, 0.5, 0.5). The conduction bands are as low at the zone-boundary point k = (0, 0, 0.5), to within 0.01 eV. Here k is in the reciprocal axes of the conventional cell."]}, "run_times": {"relaxation_and_ground_state": ["The learned potential PET-OMat, first guess at the structure, which DFT may not use (32 atoms): 7 s on 4 vCPUs (AMD EPYC).", "r²SCAN single point, 2 runs (32 atoms, spin-polarised): 42 s (24 k-points) and 2.1 min (90 k-points) on 4 vCPUs (Intel Xeon).", "r²SCAN single point, 23 runs (spin-polarised): from 13 s (32 atoms, 48 k-points, light settings) to 72 s (32 atoms, 90 k-points) on 16 vCPUs, summing to 14 min.", "r²SCAN single point (32 atoms, 90 k-points, spin-polarised): 5 s on one H100 GPU.", "r²SCAN relaxation (32 atoms, 36 k-points, spin-polarised, 5 steps): 16 s on 16 vCPUs (AMD EPYC).", "r²SCAN single point with band energies, 2 runs (32 atoms, 90 k-points, spin-polarised): 3.2 min (bands at 17 k-points) and 3.3 min (bands at 46 k-points) on 4 vCPUs (Intel Xeon).", "Together these used 4.5 vCPU-hours and 5 s of an H100."]}}